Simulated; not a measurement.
{"formula": "Y2Pt9Ga", "space_group": "P4/mmm", "property": "relaxed structure and formation energy", "method": {"name": "r²SCAN", "program": "our DFT code", "known_error": "On alloys and other crystals with few anions or none in our tests, it missed measured formation enthalpies by 0.05 eV per atom and volumes by 1.5% on average. Its competing phases and elements may have used any of our builds. Put on one zero, their energies agreed within 0.13 meV per atom in nine of ten, but about one magnetic run in fifty ended in another state."}, "notes": ["A learned potential took the relaxation's first steps, and DFT finished it. No distortion of lower symmetry was looked for, except any that an order of spins or orbitals brings, so the crystal may be unstable against one.", "The values with spin–orbit coupling rest on a further run, with no atom moved. All the others leave it out. In our tests on six compounds, our DFT code and VASP differed by 0.01 eV per atom on average in the coupling's effect on the formation energy.", "The hull is built from a list of measured and predicted phases of these elements, in the same method. Most of those were relaxed by a learned potential and then loosely by DFT, which in a few left the potential's cell as it was.", "In our tests the cohesive energies of 22 transition metals missed by 0.4 eV per atom on average, and a compound carries its elements' errors in proportion.", "The states at the Fermi level are averaged over about 0.1 eV.", "A label such as Pt1 counts that element's sites, in the structure's order.", "The formation energy is relative to hcp Y (ferromagnetic in r²SCAN, unlike the real metal; the moments lower that metal by about 40 meV per Y atom), fcc Pt and α-Ga.", "Our list of phases has no other structure of this formula, so none was compared."], "values": {"formation_energy_eV_per_atom": -0.849, "energy_above_hull_meV_per_atom": 16, "cohesive_energy_eV_per_atom": 6.03, "band_gap_eV": 0.0, "states_at_fermi_level_per_eV_per_atom": 0.72, "unenhanced_sommerfeld_coefficient_mJ_per_K2_per_mol_of_atoms": 1.69, "density_g_per_cm3": 16.85, "volume_Å3_per_atom": 16.45, "magnetic_order": "none", "formation_energy_with_spin_orbit_eV_per_atom": -0.807, "band_gap_with_spin_orbit_eV": 0.0, "states_at_fermi_level_with_spin_orbit_per_eV_per_atom": 0.74, "dimensions_of_bonding": 3, "is_polar": false, "nearest_neighbours_Å": {"Pt–Ga": 2.74, "Pt–Pt": 2.74, "Y–Pt": 2.87}, "neighbours": {"Y": "12 Pt (4 at 2.87, 4 at 2.89 and 4 at 2.92 Å) [cuboctahedron]", "Pt1": "8 Pt at 2.74 Å and 4 Ga at 2.87 Å [cuboctahedron]", "Pt2": "8 Pt (4 at 2.87 and 4 at 2.91 Å) and 4 Y at 2.89 Å [cuboctahedron]", "Pt3": "4 Y at 2.87 Å and 8 Pt (4 at 2.90 and 4 at 2.91 Å) [cuboctahedron]", "Pt4": "8 Pt (2 at 2.74, 4 at 2.87 and 2 at 2.90 Å), 2 Ga at 2.74 Å and 2 Y at 2.92 Å [cuboctahedron]", "Ga": "12 Pt (8 at 2.74 and 4 at 2.87 Å) [cuboctahedron]"}, "shortest_distances_of_other_pairs_Å": {"Y–Ga": 3.94}, "lowest_mixture_of_other_formulas": [{"formula": "YPt3", "space_group": "Pm-3m", "share_of_atoms": 0.667, "formation_energy_eV_per_atom": -1.057, "structure_is_from": "the Materials Project"}, {"formula": "Pt3Ga", "space_group": "P4/mbm", "share_of_atoms": 0.333, "formation_energy_eV_per_atom": -0.48, "structure_is_from": "the Materials Project"}], "energy_above_that_mixture_meV_per_atom": 16}, "structure": {"cell": {"a": 4.056, "c": 11.999}, "sites": [["Y", "2g", 0, 0, 0.3282], ["Pt", "1c", 0.5, 0.5, 0], ["Pt", "2e", 0, 0.5, 0.5], ["Pt", "2h", 0.5, 0.5, 0.3259], ["Pt", "4i", 0, 0.5, 0.1531], ["Ga", "1a", 0, 0, 0]], "relaxed_in": "r²SCAN", "before_relaxation": {"source": "a calculated one from the Alexandria database", "space_group": "P4/mmm", "cell": {"a": 4.091, "c": 12.095}, "sites": [["Y", "2g", 0, 0, 0.3284], ["Pt", "1c", 0.5, 0.5, 0], ["Pt", "2e", 0, 0.5, 0.5], ["Pt", "2h", 0.5, 0.5, 0.3262], ["Pt", "4i", 0, 0.5, 0.1536], ["Ga", "1a", 0, 0, 0]]}}, "notes_on_the_results": {"notes": ["The relaxed crystal is itself among the listed phases, one from Alexandria.", "No lower state came from starting with parallel or opposed spins."]}, "run_times": {"relaxation_and_ground_state": ["The learned potential PET-MAD, first guess at the structure, which DFT may not use (12 atoms): 13 s on 4 vCPUs (AMD EPYC).", "Our DFT code, r²SCAN single point, 10 runs (12 atoms): from 13 s to 35 s (both of those: 144 k-points, spin-polarised, light settings) on 4 vCPUs (Intel Xeon), summing to 4.4 min.", "Our DFT code, r²SCAN single point (24 atoms, 72 k-points, spin-polarised, light settings): 7 s on 16 vCPUs (AMD EPYC).", "Our DFT code, r²SCAN relaxation, 2 runs (12 atoms, 5 steps): 15 s (243 k-points) and 22 s (432 k-points) on 16 vCPUs (Intel Xeon).", "Our DFT code, r²SCAN single point with band energies (12 atoms, 256 k-points, bands at 115 k-points): 12 s on 16 vCPUs (Intel Xeon).", "Our DFT code, r²SCAN single point with density of states (12 atoms, 147 k-points, 1,176-point k-mesh for the density of states): 12 s on 16 vCPUs (Intel Xeon).", "Our DFT code, r²SCAN+SOC single point with density of states (12 atoms, 147 k-points, 1,176-point k-mesh for the density of states): 19 s on 16 vCPUs (AMD EPYC).", "Together these used 42 vCPU-minutes."]}}